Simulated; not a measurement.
{"formula": "LaMg5Pd2", "space_group": "Immm", "property": "plasma frequency and Fermi velocity", "method": {"name": "r²SCAN", "program": "The DFT code and BoltzTraP2 26.3.1", "known_error": "In our tests on 28 metals, its plasma frequencies missed the measured ones by 13% in the median and were mostly too high, most of all in the magnets Fe and FeSn, at 1.7 and 2.6 times the measured."}, "notes": ["BoltzTraP2 interpolated the bands from 1362 irreducible k-points. The sums over the Fermi surface are at 300 K, without spin–orbit coupling. The plasma frequency is Drude's, unscreened. All electrons are taken to have one mean free path λ, which isn't calculated. Correlations that make electrons heavier are left out."], "values": {"plasma_frequency_eV": 4.85, "rms_fermi_velocity_1e5_m_per_s": 5.86, "resistivity_times_mean_free_path_1e-16_ohm_m2": 13.4, "lowest_plasma_frequency_eV": 4.36, "highest_plasma_frequency_eV": 5.18, "resistivity_times_mean_free_path_along_best_axis_1e-16_ohm_m2": 11.3, "resistivity_times_mean_free_path_along_worst_axis_1e-16_ohm_m2": 17.2}, "structure": {"cell": {"a": 4.235, "b": 8.287, "c": 10.064}, "sites": [["La", "2a", 0, 0, 0], ["Mg", "2d", 0.5, 0, 0.5], ["Mg", "8l", 0, 0.1838, 0.3383], ["Pd", "4j", 0.5, 0, 0.2338]], "relaxed_in": "r²SCAN", "starting_structure": "a calculated one from the Alexandria database"}, "ground_state": {"method": "r²SCAN", "program": "dft", "energy_above_hull_meV_per_atom": 23, "magnetic_order": "none"}, "notes_on_the_results": {"notes": ["The plasma frequency is 5.18 eV along a, 4.99 along c and 4.36 along b, with a root mean square of 4.85. On their own k-mesh, these sums have 0.58 states per eV and atom at the Fermi level.", "The resistivity times λ is 11.3 × 10⁻¹⁶ Ω m² along a, 12.9 along c and 17.2 along b, with a harmonic mean of 13.4."]}, "run_times": {"this_property": ["r²SCAN single point with band energies (8 atoms, 288 k-points, bands at 78 k-points): 16 s on 4 vCPUs (AMD EPYC).", "r²SCAN single point with band energies, 6 runs (8 atoms, 288 k-points): from 9 s (bands at 192 k-points) to 25 s (bands at 1,362 k-points) on 16 vCPUs (AMD EPYC), summing to 95 s.", "BoltzTraP2, band interpolation and Boltzmann transport, 4 runs (8 atoms, 6 bands): from 5 s (192 irreducible k-points) to 14 s (1,362 irreducible k-points) on 4 vCPUs (AMD EPYC), summing to 31 s.", "Together these used 28 vCPU-minutes."]}}